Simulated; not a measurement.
{"formula": "K3TiO3(NH2)", "space_group": "P-1", "property": "refractive index and optical absorption", "method": {"name": "r²SCAN by independent particles, moved to HSE06's gap, without excitons, local fields, phonons or spin–orbit coupling", "program": "dft", "known_error": "In our tests on 54 crystals with direct gaps over 1.2 eV, it missed the refractive index measured below the gap by 3% on average, while Abbe numbers were about a quarter too high, and absorption near the edge was often only half the measured."}, "notes": ["The onsets share the error of HSE06's gap. In our tests on 35 oxides of early transition metals to which it gave over 4 eV, HSE06's gap was always wider than the measured one, mostly an edge of absorption, by 1.0 eV on average.", "The remaining notes are on the crystal's structure and ground state.", "The gap in r²SCAN is typically 20 to 30% too narrow, by our tests."], "structure": {"cell": {"a": 6.425, "b": 6.716, "c": 7.325, "alpha": 95.81, "beta": 101.74, "gamma": 91.95}, "sites": [["K", "2i", 0.165, 0.1936, 0.4871], ["K", "2i", 0.225, 0.5214, 0.8697], ["K", "2i", 0.2613, 0.0878, 0.0303], ["Ti", "2i", 0.2833, 0.6998, 0.306], ["O", "2i", 0.0641, 0.8536, 0.244], ["O", "2i", 0.2004, 0.4414, 0.2345], ["O", "2i", 0.5083, 0.2298, 0.8099], ["N", "2i", 0.3694, 0.75, 0.5928], ["H", "2i", 0.4033, 0.8955, 0.6504], ["H", "2i", 0.4962, 0.673, 0.6523]], "relaxed_in": "r²SCAN", "starting_structure": "a calculated one from the Open Quantum Materials Database"}, "values": {"refractive_index_at_long_wavelengths": 1.69, "electronic_permittivity": 2.85, "refractive_index_at_589_nm": 1.71, "refractive_index_at_589_nm_by_polarisation": {"at 24° from c": 1.67, "at 39° from a": 1.73, "at 35° from b": 1.74}, "birefringence_at_long_wavelengths": 0.066, "birefringence_at_589_nm": 0.071, "abbe_number": 37, "onset_of_direct_absorption_at_1_per_μm_eV": 5.91, "onset_above_band_gap_eV": 0.61, "onset_of_direct_absorption_at_10_per_μm_eV": 6.12, "direct_absorption_at_589_nm_per_μm": 0, "efficiency_of_an_ideal_solar_cell_0.5_μm_thick_by_direct_absorption_percent": 0.0}, "ground_state": {"method": "r²SCAN", "program": "dft", "energy_above_hull_meV_per_atom": 20, "magnetic_order": "none"}, "notes_on_the_results": {"notes": ["Every transition is moved up by 0.91 eV, which makes the least direct gap 5.31 eV, as in HSE06. That is also its band gap, to within 0.02 eV.", "The transition across r²SCAN's least direct gap, at Γ, is weak: its Kane energy 2|p|²/m is 0.18 eV, as a mean over polarisations. That is summed over the 2 transitions within about 0.03 eV of the lowest. The first transition at that point whose mean Kane energy is 1 eV or more lies 1.19 eV higher.", "Direct absorption that is under 1 per μm, but can still matter in a thick piece, begins at the least direct gap of 5.31 eV.", "Some polarisation reaches 1 per μm at 5.54 eV, and at 5.97 eV all of them do, a spread of 0.43 eV. The first polarisation lies at 28° from a and the last at 49° from c, 79° apart.", "Up to 12 eV, the mean ε₂, smoothed by 0.1 eV, has peaks of 2.9 at 6.6 eV, 4.7 at 7.5 eV, 3.7 at 8.7 eV and 2.6 at 10.0 eV."]}, "run_times": {"this_property": ["HSE06 single point with band energies (20 atoms, 18 k-points, bands at 7 k-points): 21 s on 16 vCPUs (Intel Xeon).", "r²SCAN single point with independent-particle optics (20 atoms, 60 k-points, 138 bands, k·p interpolation between the k-points): 28 s on 16 vCPUs (Intel Xeon).", "r²SCAN single point with independent-particle optics (20 atoms, 60 k-points, 1 k-point for the optics, 47 empty bands): 10 s on 16 vCPUs (Intel Xeon).", "Together these used 16 vCPU-minutes."]}}